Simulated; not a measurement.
{"formula": "RhBr3", "space_group": "P-31c", "property": "band gap", "method": {"name": "HSE06, without phonons or spin–orbit coupling, but for the values that name the coupling", "program": "dft", "known_error": "In our tests on 13 compounds of Ru, Rh or Os without moments, to which it gave under 2.3 eV, HSE06's gap was always wider than the measured one, by 0.35 eV on average."}, "notes": ["If this gap lies between the filled and the empty d levels of Rh, excitations within that shell can absorb light far below it.", "HSE06's band edges were sought on its k-mesh, at points where the ground state's bands lie at or near their edges, and where its own levels pointed to a narrower gap. So a place that symmetry doesn't fix is usually taken from those bands, and is only rough.", "Coordinates of k are in the reciprocal axes of the conventional cell."], "structure": {"cell": {"a": 6.3, "c": 11.98}, "sites": [["Rh", "2a", 0, 0, 0.25], ["Rh", "2c", "1/3", "2/3", 0.25], ["Br", "12i", 0.0156, 0.3337, 0.1329]], "relaxed_in": "r²SCAN+rVV10", "starting_structure": "a calculated one from the Open Quantum Materials Database"}, "values": {"band_gap_eV": 2.59, "gap_type": "indirect", "valence_top_at": "M", "conduction_bottom_at": "near k = (0.57, −0.19, 0.25)", "least_direct_gap_eV": 2.62, "least_direct_gap_at": "M", "band_gap_with_spin_orbit_eV": 2.57}, "ground_state": {"method": "r²SCAN+rVV10", "program": "dft", "energy_above_hull_meV_per_atom": 0, "band_gap_eV": 1.53, "magnetic_order": "none"}, "notes_on_the_results": {"notes": ["At their nearest, the two edges' k-points lie 0.23 Å⁻¹ apart.", "The gap with spin–orbit coupling is HSE06's, less the 0.02 eV that the coupling takes from the gap in r²SCAN on this structure."]}, "run_times": {"this_property": ["HSE06 single point with band energies (16 atoms, 32 k-points, bands at 2 k-points): 20 s on 16 vCPUs (AMD EPYC).", "r²SCAN single point, 2 runs (16 atoms): 12 s (144 k-points) and 13 s (32 k-points) on 4 vCPUs (Intel Xeon).", "r²SCAN single point with band energies, 2 runs (16 atoms, 32 k-points): 12 s (bands at 39 k-points) and 12 s (bands at 46 k-points) on 16 vCPUs (Intel Xeon).", "r²SCAN+SOC single point with band energies (16 atoms, 32 k-points, with a search for the band edges over many further k-points): 17 s on 16 vCPUs (Intel Xeon).", "Together these used 18 vCPU-minutes.", "Of these, the runs added for a study of the band edges with spin–orbit coupling (methods run: r²SCAN, r²SCAN+SOC) used 13 vCPU-minutes.", "A calculation may also rest on runs that weren't added for it."]}}